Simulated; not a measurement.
{"formula": "KUSe2Cl", "space_group": "P2_1/m", "property": "Bader charges", "method": {"name": "r²SCAN+rVV10, with Bader's analysis of the density", "program": "our DFT code", "known_error": "In our tests on over 100 crystals, our DFT code's and VASP's mean charges of an element differed by 0.01 e in the median, and by about 0.3 e at most, in perchlorates, where our DFT code's match a calculation with all the electrons."}, "notes": ["A Bader charge is not an oxidation state: in a salt it's usually smaller, and in an alloy it also counts how the atoms share the space.", "Our own script averages the atoms' charges, and gives any maximum of the density on a bond between two like atoms of a non-metal or metalloid to those atoms.", "Electrons between the atoms, as in an electride, count as an atom's unless the density has a maximum there.", "The values leave out spin–orbit coupling.", "The remaining notes are on the crystal's structure and ground state.", "A partly filled 5f shell has several states in r²SCAN, and a calculation can end in one that is up to 0.1 eV per atom above the lowest, with another gap and another ranking of the magnetic orders.", "The ground state's moments on uranium are the spins alone, without the orbital moments that spin–orbit coupling brings. The real moments on uranium, and their order, may be quite different, or they may vanish.", "r²SCAN puts the filled 5f levels of uranium too high and the empty ones too low, which can close a gap, and then makes its magnetic order unreliable.", "The ground state's two gaps alone don't show whether spin–orbit coupling has inverted the bands.", "r²SCAN+rVV10 can give a metal moments that are too large, or that the real one lacks, and can choose the wrong order."], "caution": "The crystal's structure or ground state is in some doubt; see the notes after the results.", "values": {"mean_charges_e": {"K": 0.84, "U": 2.04, "Se": -1.09, "Cl": -0.71}, "mean_basin_volumes_Å3": {"K": 21.5, "U": 20.7, "Se": 37.7, "Cl": 36.6}}, "structure": {"cell": {"a": 8.778, "b": 4.191, "c": 8.796, "beta": 103.34}, "sites": [["K", "2e", 0.2383, 0.25, 0.3184], ["U", "2e", 0.3347, 0.25, 0.8229], ["Se", "2e", 0.6356, 0.25, 0.376], ["Se", "2e", 0.667, 0.25, 0.9527], ["Cl", "2e", 0.0278, 0.25, 0.7396]], "relaxed_in": "r²SCAN+rVV10", "starting_structure": "a calculated one from the Alexandria database"}, "ground_state": {"method": "r²SCAN+rVV10", "program": "our DFT code", "energy_above_hull_meV_per_atom": 49, "magnetic_order": "ferromagnetic", "kind_of_order_is_decided_in_this_method": false}, "notes_on_the_results": {"notes": ["The basins leave out 2% of the cell, where the density is under 0.001 electrons per bohr³.", "The remaining notes are on the crystal's structure and ground state.", "The magnetic order is undecided, since the lowest states are too close to rank with confidence."]}, "run_times": {"this_property": ["Our DFT code, r²SCAN+rVV10 single point with Bader charges (10 atoms, 300 k-points, spin-polarised): 2.1 min on 16 vCPUs (Intel Xeon)."]}}